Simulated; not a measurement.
{"formula": "Mg2GeS4", "space_group": "Pnma", "property": "point defect", "of": {"defect": "Al on Ge's site"}, "method": {"name": "HSE06 supercell at one k-point, with the atoms held where r²SCAN left them after a search in PBEsol, and corrected for its size", "program": "VASP 6.6.1, with our DFT code for the band gap and the permittivities, and pydefect 0.10.1 for the correction", "known_error": "Only two deep acceptors' levels were checked, which were 0.06 and 0.13 eV deeper than measured; it binds localised holes less deeply than our study in r²SCAN, by up to 2 eV in the widest gaps."}, "notes": ["Charges from +3 to −1 were calculated, in a supercell of 56 atoms whose images lie 9.6 Å apart. There, at one mean-value k-point, away from Γ, VASP relaxed 14 defect structures with PBEsol, and then, with r²SCAN, the best at each charge that the defect held. A relaxation stops, often at its first step in the second functional, once it is predicted to gain under 4 meV more in the first or 8 meV in the second, and that gain is counted. One that runs out of steps may have up to 50 meV left. The size correction (after Kumagai and Oba) uses a static permittivity of 8.8 to 10.0 by axis.", "This Al has no valence electron left to give once the defect's charge is −1, so at +1 the further holes are on the host's atoms. Only the nearest neighbours are listed, so longer bonds may be left out.", "The remaining notes are on the crystal's structure and ground state.", "The gap in r²SCAN is typically 20 to 30% too narrow, by our tests."], "caution": "Some of these results are doubtful; see the notes after them.", "structure": {"cell": {"a": 12.83, "b": 7.463, "c": 6.024}, "sites": [["Mg", "4a", 0, 0, 0], ["Mg", "4c", 0.2307, 0.25, 0.4957], ["Ge", "4c", 0.4107, 0.25, 0.913], ["S", "4c", 0.0685, 0.25, 0.744], ["S", "4c", 0.4075, 0.25, 0.2763], ["S", "8d", 0.167, 0.5179, 0.2492]], "relaxed_in": "r²SCAN", "starting_structure": "a calculated one from the Materials Project"}, "values": {"host_band_gap_eV": 3.5, "stable_charges": null, "transition_levels": [{"charges": "+1/-1", "above_valence_band_eV": null, "below_conduction_band_eV": null}]}, "ground_state": {"method": "r²SCAN", "program": "our DFT code", "energy_above_hull_meV_per_atom": 0, "magnetic_order": "none"}, "notes_on_the_results": {"notes": ["VASP then ran HSE06 on three of the defect's structures and on the perfect cell, with the atoms held. Those are the states that were stable in r²SCAN or might become so, and the hybrid hasn't tested any other charge. The valence-band top is the perfect cell's highest level, moved by r²SCAN's step from its k-point to the true top, and the gap of 3.5 eV is HSE06's by our DFT code.", "As the Fermi level rises through the gap, the defect's charge seems to go from +1 to −1. (+1/−1) isn't settled: at a charge of 0, the study in r²SCAN, with self-interaction taken out, traps its hole, and the hybrid binds it less than that study does, and by under 0.6 eV if at all, on a structure from that study. Whatever that state's energy, the charges +1 and −1 cross 0.46 eV above the valence-band top and 3.04 eV below the conduction-band bottom, so the acceptor level is at least that deep. The charge of +1 may not be stable at all, since the state at a charge of 0 may lie lower.", "Counting from the valence-band top, the study from r²SCAN's energies, in the same gap, has (+1/0) unsettled at 0.07 eV; (0/−1) at 0.74 eV. That study's energy at a charge of 0 isn't plain r²SCAN's, whose self-interaction tends to spread a carrier. The trapped hole's energy is taken from its orbital, as calculated in the same structure without that carrier.", "At a charge of −1, it has 4 S at 2.21 to 2.25 Å, where Ge had 4 S at 2.19 to 2.23 Å. At a charge of +1, it has 4 S at 2.16 to 2.30 Å, where Ge had 4 S at 2.19 to 2.23 Å, and lies 0.5 Å off the site, and 2 S atoms have moved 0.8 to 0.9 Å off their sites, and two S have formed a bond of 2.15 Å.", "With self-interaction taken out, the study in r²SCAN traps a hole 0.74 eV from the valence-band top, at a charge of 0. Methods can differ by half an eV or more on such a carrier, even on one structure.", "These further numbers aren't settled. A state at a charge of 0 isn't counted, since a carrier is bound less than in r²SCAN with its self-interaction taken out. If it is counted, then by HSE06's own states, at +1, 0 and −1, the metastable (0/−1) lies 0.32 eV above the valence-band top.", "HSE06 often makes so wide a gap too narrow, by a few tenths of an eV or, in the widest, by over 2 eV, so levels may lie further from one edge or both than is given, and one just inside the true gap may be missed."]}, "run_times": {"this_property": ["Our DFT code, r²SCAN single point (28 atoms, 18 k-points): 12 s on 4 vCPUs (AMD EPYC).", "Our DFT code, HSE06 single point with band energies (28 atoms, 18 k-points, bands at 1 k-point): 98 s on 32 vCPUs (AMD EPYC).", "Our DFT code, r²SCAN single point with band energies (28 atoms, 32 k-points, bands at 4 k-points): 22 s on 4 vCPUs (AMD EPYC).", "Our DFT code, r²SCAN DFPT Γ-point phonons, permittivity and Born charges with their ground state (28 atoms, 36 k-points, further k-points of its own for the field's response): 2.9 min on 16 vCPUs (AMD EPYC).", "pydefect, finite-size charge corrections, 24 runs: 2 to 3 s each on 4 vCPUs (AMD EPYC), summing to 54 s.", "Its runs, timed or not, include those on the perfect crystal, and the semilocal search for the defect's structures."]}}